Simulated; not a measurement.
{"material": "amorphous Zr₀.₈Hf₀.₂O₂ on SiGe", "family": "amorphous insulators on silicon, germanium and other cubic channels", "design": {"channel": "SiGe", "host": "Zr", "guest": "Hf", "share": 0.2, "nitrogen": 0}, "what": "one periodic stack of amorphous Zr₀.₈Hf₀.₂O₂ and SiGe(001), with two interfaces", "formula": "Hf8Zr32Ge44O96Si44", "method": "A stack is periodic, with two abrupt interfaces on SiGe(001), and has no native oxide, interlayer, hydrogen or fixed charge. The insulator has just enough extra anions to take the electrons of the faces' cut bonds. The channel is an unstrained, ordered cell of eight atoms, and not a random alloy. The insulator was melted and quenched between the faces by the learned potential PET-MAD, with every mass set to 25 u, under restraints that keep the channel whole, its back bonds free of anions, the anions apart and the film unpolarised. Then r²SCAN relaxed it for up to about eight steps at one k-point, with the channel's inner planes held, and lined up the two sides by the potentials at their atoms. The insulator's edges are medians over 6 cells of the glass alone, which PET-MAD quenched and r²SCAN relaxed. They are from PBE0 with 1/ε∞ of exact exchange, in one snapshot of PET-MAD's zero-point and 300 K vibrations. The channel's edges are HSE06's at r²SCAN's lattice, with the valence edge raised as spin–orbit coupling raises r²SCAN's. The code is our DFT code, but for the channel's lattice and spin–orbit shift and the glass's ε∞, which are VASP's.", "check_against_measurements": {"summary": "This method failed its check, against internal photoemission from one group on 12 channels and photoemission from seven groups on silicon. Between channels, a change in the insulator's conduction edge over the channel's valence edge was 0.68 eV off (root mean square), where 0.5 was allowed and predicting no change gives 0.70. A change of insulator was 0.69 eV off for electrons, against 0.64, and 0.87 for holes, against 0.92. Without silica, both were about twice as far off as predicting no change. Against internal photoemission, the conduction edges of insulators other than silica lay 0.5 eV too low on silicon, on average, and 0.5 eV too high on germanium. Barriers for holes were 0.7 eV too high on average, and Al₂O₃'s and HfO₂'s on silicon 0.9 to 2.3 eV too high. Nine of the alloy channels weren't compared, SiGe among them. The channel's gap, which the barrier for electrons subtracts, is unchecked, as are the density, the permittivity and the bonds.", "properties": {}}, "caveats": ["The potential feels no long-range field, and it sets where the ions near the interface end up, and so the interface's dipole. Melting eight pairs again in r²SCAN moved their mean barriers by up to 0.7 eV, and the standard errors leave that out.", "A stack has a gap if r²SCAN gives it over 0.3 eV at its one k-point. The others are averaged in, and the mean is unsound if they are the majority.", "By our own rule, a cell is partly crystallised if its cations' strongest Bragg peak is over half a perfect crystal's. Glassy ones have 0.15 to 0.4 of it, and some lie between.", "The hybrid's gaps of these glasses can miss those of real films by about 2 eV either way. Silica's is 9.9 eV against a measured 8.9 (Afanas'ev and Stesmans, 2000)."], "this_stack": {"electron_barrier_ev": 1.608, "hole_barrier_ev": 3.036, "r2scan_gap_at_one_k_point_ev": 1.172}, "mean_of_all_stacks": {"electron_barrier_ev": 1.478, "hole_barrier_ev": 3.165, "percent_with_a_gap": 90.0}, "partly_crystallised": false, "strongest_bragg_peak_of_the_cations": 0.228, "mean_atom_of_the_channel_faces": {"bonds_to_insulator_anions": 2.062, "bonds_to_insulator_cations": 0.0, "bonds_along_the_face": 0.0, "share_with_under_four_bonds": 0.0}, "largest_force_left_ev_angstrom": 0.086, "quench_ps": 14.1, "structure_from_learned_potential": {"lattice_angstrom": [[11.106, 0.0, 0.0], [0.0, 11.106, 0.0], [0.0, 0.0, 29.91]], "sites_fractional": [["Si", 0.031, 0.0057, 0.4654], ["Ge", 0.2357, 0.225, 0.4653], ["Si", 0.0226, 0.5162, 0.4671], ["Ge", 0.2357, 0.734, 0.4627], ["Si", 0.5205, 0.0123, 0.4622], ["Ge", 0.7244, 0.2192, 0.455], ["Si", 0.5148, 0.4953, 0.4661], ["Ge", 0.7161, 0.7179, 0.467], ["Si", 0.1213, 0.373, 0.4207], ["Ge", 0.3803, 0.1189, 0.4174], ["Si", 0.1265, 0.8744, 0.4156], ["Ge", 0.3824, 0.6148, 0.4199], ["Si", 0.6178, 0.3715, 0.4145], ["Ge", 0.8851, 0.1095, 0.4186], ["Si", 0.6202, 0.8694, 0.4179], ["Ge", 0.8762, 0.6166, 0.4213], ["Si", 0.0006, 0.2481, 0.3731], ["Ge", 0.2489, 0.9999, 0.3704], ["Si", 0.9984, 0.7479, 0.3729], ["Ge", 0.247, 0.4968, 0.3729], ["Si", 0.4973, 0.2482, 0.3703], ["Ge", 0.7489, 0.9939, 0.3717], ["Si", 0.4987, 0.7461, 0.3721], ["Ge", 0.7471, 0.4988, 0.3716], ["Si", 0.1223, 0.125, 0.3249], ["Ge", 0.3778, 0.375, 0.3249], ["Si", 0.1223, 0.625, 0.3249], ["Ge", 0.3778, 0.875, 0.3249], ["Si", 0.6223, 0.125, 0.3249], ["Ge", 0.8778, 0.375, 0.3249], ["Si", 0.6223, 0.625, 0.3249], ["Ge", 0.8778, 0.875, 0.3249], ["Si", 0.0027, 0.0, 0.2785], ["Ge", 0.2472, 0.25, 0.2785], ["Si", 0.0027, 0.5, 0.2785], ["Ge", 0.2472, 0.75, 0.2785], ["Si", 0.5027, 0.0, 0.2785], ["Ge", 0.7472, 0.25, 0.2785], ["Si", 0.5027, 0.5, 0.2785], ["Ge", 0.7472, 0.75, 0.2785], ["Si", 0.1223, 0.375, 0.2321], ["Ge", 0.3778, 0.125, 0.2321], ["Si", 0.1223, 0.875, 0.2321], ["Ge", 0.3778, 0.625, 0.2321], ["Si", 0.6223, 0.375, 0.2321], ["Ge", 0.8778, 0.125, 0.2321], ["Si", 0.6223, 0.875, 0.2321], ["Ge", 0.8778, 0.625, 0.2321], ["Si", 0.0027, 0.25, 0.1857], ["Ge", 0.2472, 0.0, 0.1857], ["Si", 0.0027, 0.75, 0.1857], ["Ge", 0.2472, 0.5, 0.1857], ["Si", 0.5027, 0.25, 0.1857], ["Ge", 0.7472, 0.0, 0.1857], ["Si", 0.5027, 0.75, 0.1857], ["Ge", 0.7472, 0.5, 0.1857], ["Si", 0.1223, 0.125, 0.1392], ["Ge", 0.3778, 0.375, 0.1392], ["Si", 0.1223, 0.625, 0.1392], ["Ge", 0.3778, 0.875, 0.1392], ["Si", 0.6223, 0.125, 0.1392], ["Ge", 0.8778, 0.375, 0.1392], ["Si", 0.6223, 0.625, 0.1392], ["Ge", 0.8778, 0.875, 0.1392], ["Si", 0.0017, 0.0028, 0.0932], ["Ge", 0.2475, 0.2519, 0.0933], ["Si", 0.0059, 0.5012, 0.0929], ["Ge", 0.2504, 0.7535, 0.088], ["Si", 0.5058, 0.9974, 0.0905], ["Ge", 0.7467, 0.2501, 0.0908], ["Si", 0.5017, 0.5079, 0.0915], ["Ge", 0.7442, 0.7506, 0.0926], ["Si", 0.1328, 0.3862, 0.0467], ["Ge", 0.3804, 0.1317, 0.0468], ["Si", 0.1212, 0.8893, 0.0437], ["Ge", 0.3978, 0.6424, 0.0395], ["Si", 0.6253, 0.3856, 0.0459], ["Ge", 0.8796, 0.1236, 0.0452], ["Si", 0.6194, 0.8653, 0.043], ["Ge", 0.8844, 0.6301, 0.0484], ["Si", 0.0095, 0.2572, 0.0059], ["Ge", 0.2203, 0.0499, 0.9965], ["Si", 0.9834, 0.7722, 0.0032], ["Ge", 0.2842, 0.4898, 0.996], ["Si", 0.4874, 0.2757, 0.0034], ["Ge", 0.7705, 0.9721, 0.9971], ["Si", 0.532, 0.7356, 0.979], ["Ge", 0.7506, 0.5165, 0.9964], ["O", 0.253, 0.5391, 0.9398], ["O", 0.278, 0.2512, 0.5221], ["O", 0.4841, 0.442, 0.8926], ["O", 0.6587, 0.6483, 0.9743], ["Zr", 0.0002, 0.7151, 0.7269], ["Hf", 0.4554, 0.7763, 0.8158], ["Zr", 0.2046, 0.0318, 0.789], ["Zr", 0.6288, 0.642, 0.5676], ["O", 0.1522, 0.6015, 0.8678], ["O", 0.9792, 0.9195, 0.5038], ["O", 0.1758, 0.4521, 0.7326], ["Zr", 0.3864, 0.6781, 0.6517], ["O", 0.1287, 0.1951, 0.7615], ["O", 0.5271, 0.8014, 0.6831], ["O", 0.161, 0.0892, 0.8516], ["O", 0.1059, 0.6358, 0.4802], ["Zr", 0.1175, 0.162, 0.6941], ["Zr", 0.4646, 0.2501, 0.9012], ["O", 0.7813, 0.9695, 0.7271], ["O", 0.0494, 0.6895, 0.9663], ["O", 0.8862, 0.8645, 0.9818], ["O", 0.5453, 0.2531, 0.8424], ["O", 0.5827, 0.9015, 0.833], ["O", 0.9958, 0.5679, 0.6859], ["O", 0.7333, 0.5374, 0.7281], ["Zr", 0.8705, 0.8807, 0.5568], ["O", 0.9277, 0.3346, 0.9718], ["O", 0.8432, 0.4106, 0.8424], ["O", 0.9165, 0.6329, 0.8449], ["O", 0.0499, 0.3612, 0.882], ["Hf", 0.2753, 0.3138, 0.7635], ["O", 0.3277, 0.8627, 0.6578], ["O", 0.9778, 0.0714, 0.683], ["O", 0.3847, 0.3654, 0.9813], ["O", 0.7424, 0.2311, 0.8833], ["O", 0.7172, 0.089, 0.8159], ["O", 0.7405, 0.0918, 0.6542], ["O", 0.2524, 0.2918, 0.603], ["O", 0.9531, 0.152, 0.901], ["O", 0.2651, 0.7654, 0.519], ["O", 0.8, 0.2709, 0.745], ["O", 0.4893, 0.079, 0.6828], ["Hf", 0.6059, 0.5663, 0.9082], ["O", 0.7519, 0.4692, 0.936], ["O", 0.0597, 0.5172, 0.6085], ["O", 0.5701, 0.9926, 0.7531], ["O", 0.4742, 0.6652, 0.9341], ["Zr", 0.6619, 0.1272, 0.7144], ["O", 0.0821, 0.9001, 0.7849], ["O", 0.0515, 0.8424, 0.6851], ["O", 0.2774, 0.8334, 0.9581], ["O", 0.4953, 0.0128, 0.5865], ["O", 0.6998, 0.6469, 0.6278], ["Zr", 0.1573, 0.9006, 0.6332], ["O", 0.5487, 0.2153, 0.9596], ["O", 0.2091, 0.0928, 0.637], ["O", 0.9473, 0.7051, 0.5763], ["Zr", 0.0027, 0.7981, 0.8319], ["O", 0.4753, 0.7328, 0.5857], ["O", 0.5246, 0.5657, 0.6858], ["O", 0.7854, 0.4951, 0.5747], ["O", 0.2434, 0.6338, 0.6926], ["O", 0.6059, 0.308, 0.6805], ["Zr", 0.0297, 0.4945, 0.8301], ["O", 0.3726, 0.9424, 0.7928], ["O", 0.7422, 0.0138, 0.9405], ["O", 0.4043, 0.4453, 0.7548], ["Zr", 0.8962, 0.4012, 0.7137], ["Zr", 0.6511, 0.3795, 0.6186], ["Hf", 0.1694, 0.4715, 0.6638], ["O", 0.4878, 0.2759, 0.6039], ["Hf", 0.8883, 0.5944, 0.6267], ["O", 0.0434, 0.3273, 0.6792], ["O", 0.6542, 0.6447, 0.8534], ["O", 0.4519, 0.9334, 0.4996], ["Zr", 0.3833, 0.885, 0.5589], ["O", 0.7369, 0.7577, 0.5251], ["O", 0.8674, 0.7554, 0.773], ["Zr", 0.4105, 0.9244, 0.7177], ["O", 0.8153, 0.43, 0.654], ["O", 0.7298, 0.251, 0.5839], ["O", 0.5297, 0.8729, 0.9578], ["O", 0.9867, 0.4686, 0.516], ["O", 0.8539, 0.9096, 0.8424], ["O", 0.4502, 0.4139, 0.5022], ["O", 0.8006, 0.3017, 0.496], ["O", 0.577, 0.2353, 0.7617], ["Zr", 0.3929, 0.9244, 0.9183], ["Zr", 0.142, 0.1896, 0.9016], ["O", 0.6387, 0.7354, 0.7694], ["O", 0.3798, 0.6055, 0.8252], ["Zr", 0.5072, 0.0835, 0.8123], ["Hf", 0.8652, 0.9402, 0.6648], ["Zr", 0.1288, 0.6323, 0.5579], ["O", 0.2704, 0.0668, 0.9387], ["O", 0.8429, 0.7466, 0.6799], ["Zr", 0.8767, 0.3356, 0.9062], ["O", 0.2105, 0.7415, 0.6035], ["Hf", 0.3678, 0.4036, 0.5656], ["Zr", 0.8076, 0.0561, 0.883], ["O", 0.7502, 0.8989, 0.6113], ["O", 0.0066, 0.2244, 0.5665], ["Zr", 0.3032, 0.4895, 0.8731], ["O", 0.2955, 0.276, 0.6941], ["O", 0.2145, 0.4291, 0.8148], ["O", 0.3253, 0.5094, 0.6269], ["O", 0.1098, 0.1746, 0.9774], ["Zr", 0.2755, 0.5922, 0.7633], ["O", 0.3506, 0.1711, 0.793], ["O", 0.0821, 0.8398, 0.8873], ["O", 0.3508, 0.8125, 0.8699], ["Zr", 0.1681, 0.1592, 0.5673], ["Zr", 0.3826, 0.186, 0.6458], ["Zr", 0.8785, 0.344, 0.5507], ["O", 0.6104, 0.1196, 0.4787], ["Zr", 0.1777, 0.7224, 0.9222], ["Zr", 0.6619, 0.6929, 0.6972], ["O", 0.1248, 0.1086, 0.4861], ["Zr", 0.7291, 0.8993, 0.7878], ["O", 0.4508, 0.0731, 0.88], ["O", 0.2443, 0.5106, 0.5412], ["O", 0.1077, 0.6599, 0.7818], ["Zr", 0.7662, 0.5923, 0.8005], ["O", 0.2296, 0.978, 0.5682], ["O", 0.5394, 0.4895, 0.58], ["O", 0.2492, 0.0197, 0.7201], ["Hf", 0.6694, 0.0635, 0.5915], ["O", 0.7702, 0.0243, 0.5405], ["O", 0.6076, 0.5986, 0.4892], ["O", 0.6446, 0.4485, 0.7962], ["O", 0.9858, 0.9401, 0.6065], ["O", 0.3789, 0.7469, 0.7534], ["O", 0.2907, 0.3024, 0.8909], ["Zr", 0.5729, 0.4231, 0.7327], ["O", 0.9304, 0.4997, 0.7707], ["Zr", 0.7127, 0.2846, 0.8135]]}, "structure_after_r2scan": {"lattice_angstrom": [[11.106, 0.0, 0.0], [0.0, 11.106, 0.0], [0.0, 0.0, 29.91]], "sites_fractional": [["Si", 0.0261, 0.0076, 0.4659], ["Ge", 0.2315, 0.2268, 0.4651], ["Si", 0.0182, 0.5186, 0.4673], ["Ge", 0.2334, 0.7359, 0.4634], ["Si", 0.5197, 0.015, 0.4628], ["Ge", 0.7234, 0.2229, 0.4559], ["Si", 0.5117, 0.4967, 0.4665], ["Ge", 0.7124, 0.7199, 0.4675], ["Si", 0.1187, 0.3742, 0.4213], ["Ge", 0.3767, 0.1202, 0.4182], ["Si", 0.1241, 0.8754, 0.4169], ["Ge", 0.3791, 0.6171, 0.4209], ["Si", 0.6161, 0.3722, 0.4154], ["Ge", 0.8819, 0.1131, 0.4194], ["Si", 0.6178, 0.8699, 0.4186], ["Ge", 0.8718, 0.6192, 0.422], ["Si", 0.9994, 0.2483, 0.3729], ["Ge", 0.2475, 0.9988, 0.3704], ["Si", 0.9974, 0.7482, 0.373], ["Ge", 0.2463, 0.4966, 0.3728], ["Si", 0.4963, 0.248, 0.3705], ["Ge", 0.7482, 0.9934, 0.3719], ["Si", 0.4974, 0.7462, 0.3721], ["Ge", 0.7457, 0.4981, 0.3715], ["Si", 0.1223, 0.125, 0.3249], ["Ge", 0.3778, 0.375, 0.3249], ["Si", 0.1223, 0.625, 0.3249], ["Ge", 0.3778, 0.875, 0.3249], ["Si", 0.6223, 0.125, 0.3249], ["Ge", 0.8778, 0.375, 0.3249], ["Si", 0.6223, 0.625, 0.3249], ["Ge", 0.8778, 0.875, 0.3249], ["Si", 0.0027, 0.0, 0.2785], ["Ge", 0.2472, 0.25, 0.2785], ["Si", 0.0027, 0.5, 0.2785], ["Ge", 0.2472, 0.75, 0.2785], ["Si", 0.5027, 0.0, 0.2785], ["Ge", 0.7472, 0.25, 0.2785], ["Si", 0.5027, 0.5, 0.2785], ["Ge", 0.7472, 0.75, 0.2785], ["Si", 0.1223, 0.375, 0.2321], ["Ge", 0.3778, 0.125, 0.2321], ["Si", 0.1223, 0.875, 0.2321], ["Ge", 0.3778, 0.625, 0.2321], ["Si", 0.6223, 0.375, 0.2321], ["Ge", 0.8778, 0.125, 0.2321], ["Si", 0.6223, 0.875, 0.2321], ["Ge", 0.8778, 0.625, 0.2321], ["Si", 0.0027, 0.25, 0.1857], ["Ge", 0.2472, 0.0, 0.1857], ["Si", 0.0027, 0.75, 0.1857], ["Ge", 0.2472, 0.5, 0.1857], ["Si", 0.5027, 0.25, 0.1857], ["Ge", 0.7472, 0.0, 0.1857], ["Si", 0.5027, 0.75, 0.1857], ["Ge", 0.7472, 0.5, 0.1857], ["Si", 0.1223, 0.125, 0.1392], ["Ge", 0.3778, 0.375, 0.1392], ["Si", 0.1223, 0.625, 0.1392], ["Ge", 0.3778, 0.875, 0.1392], ["Si", 0.6223, 0.125, 0.1392], ["Ge", 0.8778, 0.375, 0.1392], ["Si", 0.6223, 0.625, 0.1392], ["Ge", 0.8778, 0.875, 0.1392], ["Si", 0.9993, 0.004, 0.0938], ["Ge", 0.2488, 0.2493, 0.093], ["Si", 0.006, 0.4992, 0.0932], ["Ge", 0.2497, 0.7537, 0.0888], ["Si", 0.5058, 0.9957, 0.091], ["Ge", 0.7461, 0.2501, 0.0918], ["Si", 0.4992, 0.5095, 0.0916], ["Ge", 0.7466, 0.7483, 0.0934], ["Si", 0.1297, 0.381, 0.0465], ["Ge", 0.3789, 0.1242, 0.0459], ["Si", 0.1176, 0.8875, 0.0454], ["Ge", 0.3911, 0.6413, 0.0388], ["Si", 0.6216, 0.3829, 0.0473], ["Ge", 0.8753, 0.1226, 0.0454], ["Si", 0.6211, 0.8629, 0.0443], ["Ge", 0.884, 0.6256, 0.0482], ["Si", 0.008, 0.2506, 0.0064], ["Ge", 0.2194, 0.0378, 0.9959], ["Si", 0.9831, 0.7703, 0.0041], ["Ge", 0.2788, 0.4867, 0.9973], ["Si", 0.4833, 0.2738, 0.0049], ["Ge", 0.7696, 0.9683, 0.9988], ["Si", 0.5286, 0.7423, 0.9839], ["Ge", 0.7427, 0.5159, 0.9992], ["O", 0.2539, 0.5403, 0.9409], ["O", 0.2741, 0.2516, 0.5218], ["O", 0.4789, 0.4442, 0.8962], ["O", 0.6507, 0.6449, 0.978], ["Zr", 0.9952, 0.7183, 0.7288], ["Hf", 0.4409, 0.7772, 0.8179], ["Zr", 0.1963, 0.0315, 0.7893], ["Zr", 0.6244, 0.6427, 0.5679], ["O", 0.1481, 0.5975, 0.8695], ["O", 0.9722, 0.926, 0.5054], ["O", 0.1755, 0.4492, 0.7317], ["Zr", 0.3809, 0.6769, 0.6513], ["O", 0.1241, 0.1936, 0.7611], ["O", 0.5171, 0.7967, 0.685], ["O", 0.1554, 0.0867, 0.8523], ["O", 0.1034, 0.6373, 0.4808], ["Zr", 0.1121, 0.163, 0.6935], ["Zr", 0.461, 0.251, 0.9029], ["O", 0.7713, 0.967, 0.7284], ["O", 0.0536, 0.6909, 0.9675], ["O", 0.8821, 0.8586, 0.9829], ["O", 0.5396, 0.2532, 0.8439], ["O", 0.5725, 0.8957, 0.8353], ["O", 0.9912, 0.5718, 0.687], ["O", 0.7288, 0.536, 0.7292], ["Zr", 0.8622, 0.8857, 0.5581], ["O", 0.9278, 0.3294, 0.9721], ["O", 0.8389, 0.4098, 0.8433], ["O", 0.9147, 0.6307, 0.8457], ["O", 0.0458, 0.3597, 0.8827], ["Hf", 0.2729, 0.3096, 0.762], ["O", 0.3219, 0.8621, 0.6574], ["O", 0.9695, 0.0725, 0.6865], ["O", 0.3793, 0.362, 0.9832], ["O", 0.7378, 0.2311, 0.8846], ["O", 0.7078, 0.086, 0.818], ["O", 0.7365, 0.0938, 0.656], ["O", 0.253, 0.2818, 0.6021], ["O", 0.9477, 0.1513, 0.9018], ["O", 0.2647, 0.7666, 0.5198], ["O", 0.7963, 0.2727, 0.748], ["O", 0.4857, 0.0766, 0.6846], ["Hf", 0.6007, 0.5692, 0.9115], ["O", 0.7466, 0.4687, 0.9392], ["O", 0.0472, 0.5171, 0.6082], ["O", 0.5611, 0.9888, 0.7554], ["O", 0.4754, 0.6799, 0.9354], ["Zr", 0.6519, 0.124, 0.7157], ["O", 0.0755, 0.8966, 0.7859], ["O", 0.0452, 0.8434, 0.6859], ["O", 0.2675, 0.8461, 0.96], ["O", 0.4808, 0.0258, 0.5915], ["O", 0.6921, 0.6502, 0.6288], ["Zr", 0.15, 0.8966, 0.6331], ["O", 0.5462, 0.2164, 0.9607], ["O", 0.197, 0.0881, 0.6366], ["O", 0.9392, 0.71, 0.5781], ["Zr", 0.9932, 0.7985, 0.8334], ["O", 0.4698, 0.7369, 0.5868], ["O", 0.5207, 0.5622, 0.6858], ["O", 0.7751, 0.5, 0.5753], ["O", 0.239, 0.636, 0.6933], ["O", 0.6093, 0.3079, 0.6825], ["Zr", 0.0269, 0.4923, 0.8307], ["O", 0.3622, 0.9418, 0.7957], ["O", 0.7396, 0.0109, 0.9422], ["O", 0.401, 0.4425, 0.7555], ["Zr", 0.8887, 0.4011, 0.7147], ["Zr", 0.6445, 0.385, 0.6209], ["Hf", 0.1579, 0.4792, 0.6643], ["O", 0.4848, 0.279, 0.6068], ["Hf", 0.8805, 0.6003, 0.6281], ["O", 0.0383, 0.3295, 0.6799], ["O", 0.6586, 0.6384, 0.8565], ["O", 0.457, 0.9404, 0.5031], ["Zr", 0.3796, 0.8878, 0.5597], ["O", 0.7319, 0.7614, 0.5257], ["O", 0.862, 0.7546, 0.7748], ["Zr", 0.4035, 0.922, 0.7188], ["O", 0.8114, 0.4346, 0.6543], ["O", 0.726, 0.2557, 0.5872], ["O", 0.5192, 0.8822, 0.9636], ["O", 0.9813, 0.4749, 0.5169], ["O", 0.8457, 0.9087, 0.8437], ["O", 0.4469, 0.4184, 0.5038], ["O", 0.7951, 0.3033, 0.499], ["O", 0.5719, 0.2333, 0.7631], ["Zr", 0.3921, 0.9249, 0.9197], ["Zr", 0.1371, 0.1867, 0.9026], ["O", 0.6337, 0.7319, 0.7707], ["O", 0.3733, 0.6041, 0.8264], ["Zr", 0.4993, 0.0827, 0.8142], ["Hf", 0.8584, 0.9425, 0.6663], ["Zr", 0.1191, 0.6297, 0.5574], ["O", 0.2707, 0.0696, 0.9389], ["O", 0.8361, 0.7476, 0.6812], ["Zr", 0.8724, 0.3356, 0.9073], ["O", 0.1995, 0.7367, 0.6044], ["Hf", 0.3633, 0.4023, 0.5665], ["Zr", 0.8014, 0.0558, 0.8844], ["O", 0.7416, 0.9033, 0.6126], ["O", 0.0017, 0.2284, 0.5677], ["Zr", 0.2974, 0.4857, 0.8737], ["O", 0.2954, 0.2588, 0.6949], ["O", 0.2102, 0.4273, 0.8143], ["O", 0.3152, 0.5071, 0.6282], ["O", 0.1045, 0.1633, 0.9783], ["Zr", 0.2712, 0.5889, 0.7636], ["O", 0.3443, 0.1697, 0.7945], ["O", 0.0734, 0.836, 0.889], ["O", 0.3372, 0.809, 0.8732], ["Zr", 0.1605, 0.1566, 0.5659], ["Zr", 0.378, 0.1721, 0.6427], ["Zr", 0.8731, 0.349, 0.5528], ["O", 0.6086, 0.1236, 0.4788], ["Zr", 0.1795, 0.7248, 0.9221], ["Zr", 0.6551, 0.6906, 0.6987], ["O", 0.1205, 0.1103, 0.487], ["Zr", 0.7189, 0.8961, 0.7894], ["O", 0.4488, 0.0722, 0.8818], ["O", 0.2373, 0.5091, 0.5437], ["O", 0.1038, 0.6561, 0.7821], ["Zr", 0.7627, 0.588, 0.8024], ["O", 0.2237, 0.9751, 0.5679], ["O", 0.5305, 0.4943, 0.5821], ["O", 0.243, 0.0139, 0.7209], ["Hf", 0.6622, 0.0701, 0.5939], ["O", 0.7609, 0.0302, 0.5428], ["O", 0.6045, 0.6003, 0.4897], ["O", 0.6395, 0.4463, 0.7975], ["O", 0.9777, 0.9438, 0.6079], ["O", 0.3711, 0.7473, 0.7552], ["O", 0.2863, 0.3005, 0.8919], ["Zr", 0.5694, 0.4206, 0.7339], ["O", 0.9263, 0.4969, 0.7713], ["Zr", 0.7079, 0.2827, 0.8149]]}, "definitions": "The barrier for holes is the channel's valence edge less the insulator's, and that for electrons is the insulator's conduction edge less the channel's. By our own rule, the glass's valence edge passes over one filled level for every 20 anions, which in oxides usually puts it 0.2 to 0.7 eV under the highest, and with nitrogen can put it further. Its conduction edge passes over up to as many empty levels that are spread over fewer than ten atoms.", "run_times": ["r²SCAN and HSE06 on the channel's crystal in our DFT code (8 atoms): 40 s on 16 vCPUs (AMD EPYC).", "melt, quench and vibrations of the glass with PET-MAD, 6 runs (105 atoms): 776 to 2,480 s each on 4 vCPUs (AMD EPYC, Intel Xeon).", "r²SCAN relaxation of the glass in our DFT code, 6 runs (105 atoms): 126 to 591 s each on 16 vCPUs (AMD EPYC, Intel Xeon).", "levels of the glass in our DFT code, once with HSE06 and twice with dielectric-dependent PBE0, 6 runs (105 atoms): 230 to 538 s each on 16 vCPUs (AMD EPYC, Intel Xeon).", "melt and quench of the insulator on the channel with PET-MAD, 10 runs (224 atoms): 1,192 to 1,478 s each on 16 vCPUs (AMD EPYC).", "r²SCAN relaxation of the stack in our DFT code, 10 runs (224 atoms): 234 to 833 s each on 16 vCPUs (AMD EPYC, Intel Xeon)."]}